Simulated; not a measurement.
{"formula": "Rb2KVF6", "space_group": "P-1", "property": "refractive index and optical absorption", "method": {"name": "r²SCAN+U by independent particles, moved to HSE06's gap, without excitons, local fields, phonons or spin–orbit coupling", "program": "dft", "known_error": "We have no test on magnets, and in our tests on 54 other crystals with direct gaps over 1.2 eV, it missed the refractive index measured below the gap by 3% on average."}, "notes": ["In a magnet one shift for all transitions is crude, and those within an ion's own shell, which colour many such crystals, are missing.", "The onsets share the error of HSE06's gap. In our tests on 44 magnetic insulators of 3d metals, HSE06 missed the measured gap, mostly an edge of absorption, by 0.7 eV on average, and was usually too wide.", "Coordinates of k are in the reciprocal axes of the conventional cell.", "The remaining notes are on the crystal's structure and ground state.", "In our tests on five chlorides and bromides, the gap in r²SCAN with a U was up to 1.5 eV too narrow. We have tested no fluoride, whose gap may be several eV too narrow.", "r²SCAN+U can choose the wrong magnetic order, or give one to a crystal that really has none.", "With a U, an order of the d orbitals can distort a crystal far more than it really does."], "caution": "The crystal's structure or ground state is in some doubt; see the notes after the results.", "structure": {"cell": {"a": 6.21, "b": 6.213, "c": 6.281, "alpha": 60.96, "beta": 89.97, "gamma": 60.09}, "sites": [["Rb", "2i", 0.2503, 0.5021, 0.7418], ["K", "1a", 0, 0, 0], ["V", "1f", 0.5, 0, 0.5], ["F", "2i", 0.2479, 0.9913, 0.3267], ["F", "2i", 0.2615, 0.436, 0.3074], ["F", "2i", 0.3407, 0.9628, 0.7712]], "relaxed_in": "r²SCAN+U (U = 1 eV on V)", "starting_structure": "a calculated one from the Alexandria database"}, "values": {"refractive_index_at_long_wavelengths": 1.45, "electronic_permittivity": 2.1, "refractive_index_at_589_nm": 1.46, "birefringence_at_long_wavelengths": 0.002, "birefringence_at_589_nm": 0.002, "abbe_number": 86, "onset_of_direct_absorption_at_1_per_μm_eV": 7.59, "onset_above_band_gap_eV": 3.91, "onset_of_direct_absorption_at_10_per_μm_eV": 7.68, "direct_absorption_at_589_nm_per_μm": 0, "efficiency_of_an_ideal_solar_cell_0.5_μm_thick_by_direct_absorption_percent": 0.1}, "ground_state": {"method": "r²SCAN+U", "program": "dft", "energy_above_hull_meV_per_atom": 0, "magnetic_order": "ferromagnetic", "kind_of_order_is_decided_in_this_method": false}, "notes_on_the_results": {"notes": ["Every transition is moved up by 1.83 eV, which makes the least direct gap 3.72 eV, as in HSE06. The band gap in HSE06 is 3.68 eV, and without phonons nothing is absorbed between the two.", "The transition across r²SCAN+U's least direct gap, at the zone-boundary point k = (0.5, 0, −0.5), is forbidden or nearly so: its Kane energy 2|p|²/m is under 0.01 eV. No transition at that point up to 3.0 eV higher has a mean Kane energy of 1 eV.", "Direct absorption that is under 1 per μm, but can still matter in a thick piece, begins at the least direct gap of 3.72 eV.", "Some polarisation reaches 1 per μm at 7.45 eV, and at 7.60 eV all of them do, a spread of 0.15 eV. The first polarisation lies at 32° from a and the last at 9° from b, 90° apart. In between, the strongest absorption falls back to 0.45 per μm, at 7.56 eV.", "Up to 11 eV, the mean ε₂, smoothed by 0.1 eV, has peaks of 0.87 at 7.9 eV, 0.77 at 9.1 eV and 2.2 at 10.2 eV.", "The remaining notes are on the crystal's structure and ground state.", "The crystal's relaxation began in space group I4/m with 10 atoms in the primitive cell, and didn't keep that symmetry.", "The magnetic order is undecided, since the lowest states are too close to rank with confidence."]}, "run_times": {"this_property": ["HSE06 single point with band energies (10 atoms, 48 k-points, bands at 4 k-points, spin-polarised): 2.6 min on 16 vCPUs (Intel Xeon).", "r²SCAN+U single point with independent-particle optics (10 atoms, 6×6×6 k-mesh, 83 bands, k·p interpolation between the k-points, spin-polarised): 53 s on 16 vCPUs (Intel Xeon).", "r²SCAN+U single point with independent-particle optics (10 atoms, 6×6×6 k-mesh, 1 k-point for the optics, 21 empty bands, spin-polarised): 37 s on 16 vCPUs (Intel Xeon).", "Together these used 66 vCPU-minutes."]}}